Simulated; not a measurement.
{"formula": "C10H18N2O8Zn", "space_group": "P2_1/c", "property": "point defect", "of": {"defect": "O vacancy", "site": ["O", "4e", 0.1451, 0.6391, 0.6349]}, "method": {"name": "r²SCAN+rVV10 supercell at one k-point, searched from several starting structures in PBEsol, corrected for its size, and set against HSE06's band edges", "program": "VASP 6.6.1, with our DFT code for the band edges and the permittivity, and pydefect 0.10.1 for the correction", "known_error": "Seven anion vacancies' levels were 0.6 eV from measured ones on average; formation energies were 0.5 eV off for Schottky and Frenkel pairs, nearly all in halides, and a like calculation of neutral oxygen vacancies was 0.8 eV off."}, "notes": ["Charges from +2 to −2 were calculated, in a supercell of 156 atoms whose images lie 8.7 Å apart. There, at one mean-value k-point, away from Γ, VASP relaxed 15 defect structures with PBEsol, and then, with r²SCAN+rVV10, the best at each charge that the defect held. A relaxation stops, often at its first step in the second functional, once it is predicted to gain under 4 meV more in the first or 8 meV in the second, and that gain is counted. One that runs out of steps may have up to 50 meV left. The size correction (after Kumagai and Oba) uses a static permittivity of 3.4 to 5.0 by axis. Of three sites it is on the one that is lowest at a charge of 0, by 0.11 and 0.65 eV in PBEsol. Its other charges were started only there, and on another site its levels may differ. Of the four sites that O has, only three were calculated.", "The remaining notes are on the crystal's structure and ground state.", "The gap in r²SCAN+rVV10 is typically 20 to 30% too narrow, by our tests."], "caution": "Some of these results are doubtful; see the notes after them.", "structure": {"cell": {"a": 8.327, "b": 11.795, "c": 7.905, "beta": 114.98}, "sites": [["N", "4e", 0.4272, 0.2171, 0.0264], ["H", "4e", 0.1146, 0.7065, 0.5533], ["H", "4e", 0.1226, 0.6594, 0.745], ["H", "4e", 0.162, 0.2411, 0.9423], ["H", "4e", 0.3265, 0.1233, 0.4184], ["H", "4e", 0.3104, 0.6843, 0.2906], ["H", "4e", 0.374, 0.6289, 0.5176], ["H", "4e", 0.4514, 0.563, 0.364], ["H", "4e", 0.4686, 0.6216, 0.8747], ["H", "4e", 0.5286, 0.1601, 0.4082], ["Zn", "2a", 0, 0, 0], ["C", "4e", 0.0077, 0.0352, 0.3829], ["C", "4e", 0.0345, 0.5785, 0.9665], ["C", "4e", 0.2677, 0.1774, -0.0042], ["C", "4e", 0.418, 0.6437, 0.4075], ["C", "4e", 0.4541, 0.1646, 0.4932], ["O", "4e", 0.0183, 0.0802, 0.2449], ["O", "4e", 0.0773, 0.6731, 0.9265], ["O", "4e", 0.1451, 0.6391, 0.6349], ["O", "4e", 0.239, 0.0771, 0.0234]], "relaxed_in": "r²SCAN+rVV10", "starting_structure": "a measured one from the Crystallography Open Database"}, "values": {"stable_charges": null, "transition_levels": null, "formation_energy_with_fermi_level_at_valence_band_top_eV": null, "formation_energy_with_fermi_level_in_mid_gap_eV": null}, "ground_state": {"method": "r²SCAN+rVV10", "program": "our DFT code", "energy_above_hull_meV_per_atom": 180, "magnetic_order": "none"}, "notes_on_the_results": {"notes": ["The band edges are HSE06's, by our DFT code, 4.6 eV apart. Aligned by the mean electrostatic potential, HSE06's valence-band top lies 0.80 eV below r²SCAN+rVV10's, and its conduction-band bottom 0.44 eV above r²SCAN+rVV10's, whose gap is 3.35 eV with the supercell's settings. Unless it is said below, a deep level stays put while those edges move, so its depth changes by that edge's shift.", "The defect's levels aren't settled, since at a charge of −1 and −2 a run didn't finish or didn't settle.", "The study goes on without counting those runs of the defect, so none of the numbers below is settled. That leaves no calculated state at a charge of −1 and −2, though one there may be stable. It may lie far lower, so any formation energy below may be far too high, and any charge beyond those that were calculated is a guess. The states that are counted give no level in the gap.", "At a charge of 0, its 2 nearest H (at first 0.99 Å away) move about 0.6 Å inwards, and two H have formed a bond of 0.75 Å.", "Formation energy, not settled: 1.23 eV with the Fermi level in mid-gap (1.23 eV at the valence-band top and 1.23 eV at the conduction-band bottom), with a chemical potential, counted from the element at 0 K, of −2.55 eV for O, in equilibrium with elemental C, solid H₂O from the Materials Project, solid NH₃·H₂O and solid (NH₄)₂CO₃·H₂O from OQMD. By these energies the crystal can't form from H₂, N₂ and O₂ at 1000 K and 1 bar (−0.71 eV for H, −1.03 eV for N and −1.10 eV for O), so, of the growths that its competing phases allow, the one that needs the least of those gases is taken, whether or not it is the best. These energies put the crystal 180 meV per atom above its competing phases of other formulas, so it is taken as level with them, which narrows the chemical potentials' range or fixes them.", "At a charge of −1 and −2 at least one starting structure didn't settle, or rearranged the whole cell, and is left out.", "The remaining notes are on the crystal's structure and ground state.", "The crystal's relaxation moved far from the starting structure.", "Its volume ends 5% smaller than in the measured structure from which it began. The calculation leaves out thermal and zero-point expansion."]}, "run_times": {"this_property": ["Our DFT code, r²SCAN single point, 2 runs (78 atoms): 8 s (20 k-points) and 20 s (60 k-points) on 16 vCPUs (AMD EPYC).", "Our DFT code, r²SCAN single point with band energies, 3 runs (78 atoms): from 20 s (20 k-points, bands at 30 k-points) to 32 s (32 k-points, bands at 4 k-points) on 16 vCPUs, summing to 73 s.", "Our DFT code, HSE06 single point with band energies (78 atoms, 10 k-points, bands at 2 k-points): 2.5 min on 32 vCPUs (AMD EPYC).", "Our DFT code, r²SCAN DFPT Γ-point phonons, permittivity and Born charges with their ground state (78 atoms, 20 k-points, further k-points of its own for the field's response): 4.6 min on 16 vCPUs (AMD EPYC).", "pydefect, finite-size charge corrections, 6 runs: 3 to 4 s each on 4 vCPUs (AMD EPYC), summing to 20 s.", "Its runs, timed or not, include those on the perfect crystal, and any on an element, but not those behind its hull of competing phases."]}}